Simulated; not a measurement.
{"formula": "ZnSb2O3Cl2", "space_group": "Pnma", "property": "one free layer's structure and bands, and the energy to peel it off the crystal", "method": {"name": "r²SCAN+rVV10, with HSE06 for the gap that is marked so", "program": "dft", "known_error": "In our tests its exfoliation energies lay within the wide scatter of measurements for three crystals and 35% under the one measurement for a fourth, the gaps of 11 monolayers were on average a fifth narrower than tunnelling spectra give on a substrate (which itself narrows them), and the ionisation energies of three dichalcogenides were within 0.15 eV of the usual values on a substrate, so that with the narrow gaps their affinities came out 0.4 to 0.6 eV too large, while wide-gap BN's ionisation energy was 1.5 eV too small. Those tests were all without HSE06."}, "notes": ["X lies along the layer's a, and Y along its b.", "The layer's other figures leave out spin–orbit coupling.", "The layer was relaxed with about 14 Å of vacuum between its images, keeping its symmetry, and wasn't tested for distortions or unstable vibrations. Its cell is converged to about 0.3% by its stress, with any steps made between relaxations in fixed cells.", "The space group and the ground state are the bulk crystal's, as are the sizes of the errors in the later notes, though their warnings about the method hold for the layer too.", "The remaining notes are on the crystal's structure and ground state.", "The gap in r²SCAN+rVV10 is typically 20 to 30% too narrow, by our tests."], "caution": "Some of these results are doubtful; see the notes after them.", "values": {"exfoliation_energy_meV_per_Å2": 43.7, "exfoliation_energy_meV_per_atom": 98, "layer_band_gap_eV": 3.84, "layer_gap_is_direct": null, "layer_least_direct_gap_eV": 3.87, "layer_least_direct_gap_at": "a point 0.7 of the way from Γ to Y", "layer_band_gap_hse06_eV": 4.73, "layer_band_gap_with_spin_orbit_eV": 3.78, "layer_ionisation_energy_eV": 8.23, "layer_electron_affinity_eV": 4.39, "layer_magnetic_order": "none", "layer_thickness_between_outermost_nuclei_Å": 9.4, "layer_strain_when_freed_percent": {"least": -2.4, "greatest": 1.6}, "layer_spacing_in_the_crystal_Å": 8.49, "shortest_contact_between_layers_Å": 3.05}, "structure": {"free_layer": {"layer_group_in_its_standard_setting": "pm2_1n", "cell": {"a": 5.412, "b": 6.543, "gamma": 90.0}, "columns": ["element", "x", "y", "height_Å"], "atoms": [["Zn", 0.0, 0.0731, -2.781], ["Zn", 0.5, 0.5731, 2.781], ["Sb", 0.5, 0.7312, -2.321], ["Sb", 0.0, 0.8176, -0.148], ["Sb", 0.5, 0.3176, 0.148], ["Sb", 0.0, 0.2312, 2.321], ["O", 0.2403, 0.9142, -1.566], ["O", 0.7597, 0.9142, -1.566], ["O", 0.5, 0.5943, -0.577], ["O", 0.0, 0.0943, 0.577], ["O", 0.2597, 0.4142, 1.566], ["O", 0.7403, 0.4142, 1.566], ["Cl", 0.0, 0.9292, -4.7], ["Cl", 0.0, 0.402, -2.172], ["Cl", 0.5, 0.902, 2.172], ["Cl", 0.5, 0.4292, 4.7]], "relaxed_in": "r²SCAN+rVV10"}, "bulk_crystal": {"cell": {"a": 16.98, "b": 5.546, "c": 6.44}, "sites": [["Zn", "4c", 0.0902, 0.25, 0.0206], ["Sb", "4c", 0.2428, 0.25, 0.7542], ["Sb", "4c", 0.3854, 0.25, 0.1807], ["O", "4c", 0.2836, 0.25, 0.0373], ["O", "8d", 0.1591, 0.0167, 0.8542], ["Cl", "4c", 0.1222, 0.25, 0.3584], ["Cl", "4c", 0.4713, 0.25, 0.6328]], "relaxed_in": "r²SCAN+rVV10", "starting_structure": "a measured one from the Crystallography Open Database"}}, "ground_state": {"method": "r²SCAN+rVV10", "program": "dft", "energy_above_hull_meV_per_atom": 0, "magnetic_order": "none"}, "notes_on_the_results": {"notes": ["The crystal's layers may have a better stacking, from which peeling would take more, but the search for it didn't settle.", "The layer's gap comes out indirect, with its valence top at Γ and its conduction bottom at a point 0.8 of the way from Γ to Y, but by under 0.1 eV, too little for the method to settle.", "In HSE06, by the DFT code, at the same positions and without spin–orbit coupling, the layer's gap is 4.73 eV, direct or nearly so. The crystal's gap in HSE06 is 4.99 eV.", "In the DFT code's r²SCAN+rVV10, the layer's gap is 3.78 eV with spin–orbit coupling and 3.84 eV without.", "The shortest contact between the crystal's layers is Zn–Cl, which may be partly a chemical bond, unlike those in the van der Waals crystals of our tests."]}, "run_times": {"this_property": ["r²SCAN+rVV10 single point, 14 runs (32 atoms, 32 k-points): 13 to 20 s each on 16 vCPUs (AMD EPYC), summing to 3.8 min.", "r²SCAN+rVV10 single point, 3 runs (16 atoms, cell with vacuum): from 18 s (12 k-points) to 27 s (16 k-points) on 4 vCPUs (AMD EPYC), summing to 65 s.", "r²SCAN+rVV10 relaxation in a fixed cell, 5 runs (16 atoms, 16 k-points, cell with vacuum): from 12 s (4 steps) to 21 s (8 steps) on 16 vCPUs (AMD EPYC), summing to 75 s.", "r²SCAN+rVV10 single point with band energies, 4 runs (16 atoms, cell with vacuum): from 20 s (20 k-points, bands at 26 k-points) to 25 s (20 k-points, bands at 46 k-points) on 16 vCPUs (AMD EPYC), summing to 93 s.", "HSE06 single point with band energies (16 atoms, 12 k-points, bands at 2 k-points, cell with vacuum): 29 s on 32 vCPUs (AMD EPYC).", "HSE06 single point with band energies (32 atoms, 12 k-points, bands at 2 k-points): 31 s on 16 vCPUs (AMD EPYC).", "r²SCAN+rVV10+SOC single point with band energies (16 atoms, 12 k-points, bands at 15 k-points, cell with vacuum): 36 s on 16 vCPUs (AMD EPYC).", "Together these used 2.4 vCPU-hours."]}}